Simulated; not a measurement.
{"formula": "ZnGa2S4", "space_group": "I-4", "property": "point defect", "of": {"defect": "Zn vacancy"}, "method": {"name": "HSE06 supercell at one k-point, with the atoms held where r²SCAN left them after a search in PBEsol, and corrected for its size", "program": "VASP 6.6.1, with our DFT code for the band gap and the permittivities, and pydefect 0.10.1 for the correction", "known_error": "This sort of defect wasn't checked systematically, but donors' levels deeper than 0.1 eV were 0.3 eV from measured ones on average, and anion vacancies' 0.5 eV; it binds localised holes less deeply than our study in r²SCAN, by up to 2 eV in the widest gaps."}, "notes": ["Charges from +4 to −2 were calculated, in a supercell of 56 atoms whose images lie 10.6 Å apart. There, at one mean-value k-point, away from Γ, VASP relaxed 28 defect structures with PBEsol, and then, with r²SCAN, the best at each charge that the defect held. A relaxation stops, often at its first step in the second functional, once it is predicted to gain under 4 meV more in the first or 8 meV in the second, and that gain is counted. One that runs out of steps may have up to 50 meV left. The size correction (after Kumagai and Oba) uses a static permittivity of 8.4 to 8.9 by axis.", "At a charge of 0 or above, the vacancy's holes can bond the anions around it in many ways. So further starting structures brought those anions together, or moved one towards the empty site. The most promising new structures, if any, were also relaxed in r²SCAN, and count where it finds them clearly lower. A still lower one isn't ruled out.", "Only the nearest neighbours are listed, so longer bonds may be left out.", "The remaining notes are on the crystal's structure and ground state.", "The gap in r²SCAN is typically 20 to 30% too narrow, by our tests."], "caution": "Some of these results are doubtful; see the notes after them.", "structure": {"cell": {"a": 5.311, "c": 10.399}, "sites": [["Zn", "2a", 0, 0, 0], ["Ga", "2b", 0, 0, 0.5], ["Ga", "2c", 0, 0.5, 0.25], ["S", "8g", 0.241, 0.2503, 0.6301]], "relaxed_in": "r²SCAN", "starting_structure": "a calculated one from the Materials Project"}, "values": {"host_band_gap_eV": 3.54, "stable_charges": null, "transition_levels": [{"charges": "+4/+2", "above_valence_band_eV": null, "below_conduction_band_eV": null}, {"charges": "+2/0", "above_valence_band_eV": 0.61, "below_conduction_band_eV": 2.93}, {"charges": "0/-2", "above_valence_band_eV": 1.23, "below_conduction_band_eV": 2.31}]}, "ground_state": {"method": "r²SCAN", "program": "our DFT code", "energy_above_hull_meV_per_atom": 0, "magnetic_order": "none"}, "notes_on_the_results": {"notes": ["VASP then ran HSE06 on eight of the defect's structures and on the perfect cell, with the atoms held. Those are the states that were stable in r²SCAN or might become so, and the hybrid hasn't tested any other charge. The valence-band top is the perfect cell's highest level, moved by r²SCAN's step from its k-point to the true top, and the gap of 3.5 eV is HSE06's by our DFT code.", "A hybrid can put a charge's structures and spins in another order than r²SCAN does, and tends to favour bonds between anions. So any other one that r²SCAN had relaxed was to be repeated too, if by r²SCAN's differences of energy it would come within 0.2 eV of being stable in HSE06, or within 0.8 eV where it has more such bonds than r²SCAN's choice. That added one run, at a charge of 0. For the charge of 0, a state with one more such bond and no unpaired electron lies 0.53 eV below the first one that HSE06 ran, and takes its place. r²SCAN had put it about as low as its own choice.", "The level (+2/0) lies 0.61 eV above the valence-band top and 2.93 eV below the conduction-band bottom. It takes more than one electron at once (negative U), and there the charge +1 lies 0.15 eV higher. (0/−2) lies 1.23 eV above the valence-band top and 2.31 eV below the conduction-band bottom. It takes more than one electron at once, but there the charge −1 lies 0.08 eV higher, so near that a negative U isn't shown.", "Counting from the valence-band top, the study from r²SCAN's energies, in the same gap, has (+4/+3) at 0.18 eV; (+3/+2) at 0.25 eV; (+2/+1) at 0.53 eV; (+1/0) at 0.64 eV; (0/−1) unsettled at 0.79 eV; (−1/−2) at 1.43 eV. That study's energy at a charge of −1 isn't plain r²SCAN's, whose self-interaction tends to spread a carrier. The trapped hole's energy is taken from its orbital, as calculated in the same structure without that carrier. Not all of that study's levels are settled.", "At a charge of −2, its 4 nearest S (at first 2.34 Å away) move about 0.05 Å inwards. At a charge of 0, its 4 nearest S (at first 2.34 Å away) move by up to 0.6 Å inwards, and two S have formed a bond of 2.10 Å. At a charge of +2, one S atom nearby moves 2.8 Å, into the empty site, and then has 2 S at 2.15 Å. At a charge of +4, one S atom nearby moves 1.9 Å towards the site, and then has 2 S at 2.00 to 2.09 Å, while one other S atom moves 1.7 Å towards the site, and 4 atoms have between them formed 3 S–S bonds of 2.00 to 2.09 Å.", "With self-interaction taken out, the study in r²SCAN traps a hole 1.43 eV from the valence-band top, at a charge of −1. Methods can differ by half an eV or more on such a carrier, even on one structure.", "The study in r²SCAN has these doubts, which the hybrid hasn't tested. With the Fermi level at the valence-band top, Ga on Zn's site and a distant vacancy of Ga together cost 1.3 eV less, so there this vacancy may turn into such a pair.", "HSE06 often makes so wide a gap too narrow, by a few tenths of an eV or, in the widest, by over 2 eV, so levels may lie further from one edge or both than is given, and one just inside the true gap may be missed.", "Separate calculations, on this crystal or similar ones, suggest that, at a charge of +3, the vacancy may have a lower structure than this search found, in which an atom of another element has left its own site for the empty one. So the values that this is estimated to change most aren't given, and others may be off by some tenths of an eV. The other values and notes are for the structures that were found, which may persist behind a barrier that wasn't calculated."]}, "run_times": {"this_property": ["Our DFT code, r²SCAN single point (7 atoms, 75 k-points): 6 s on 4 vCPUs (AMD EPYC).", "Our DFT code, HSE06 single point with band energies (7 atoms, 75 k-points, bands at 3 k-points): 35 s on 16 vCPUs (AMD EPYC).", "Our DFT code, r²SCAN single point with band energies (7 atoms, 128 k-points, bands at 4 k-points): 7 s on 4 vCPUs (AMD EPYC).", "Our DFT code, r²SCAN DFPT Γ-point phonons, permittivity and Born charges with their ground state (7 atoms, 5×5×5 k-mesh, further k-points of its own for the field's response): 15 s on 16 vCPUs (AMD EPYC).", "pydefect, finite-size charge corrections, 42 runs: 2 to 5 s each on 4 vCPUs, summing to 1.8 min.", "Its runs, timed or not, include those on the perfect crystal, and the semilocal search for the defect's structures."]}}